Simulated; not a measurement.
{"formula": "BaMgCu2Si2", "space_group": "P-3m1", "property": "plasma frequency and Fermi velocity", "method": {"name": "r²SCAN", "program": "The DFT code and BoltzTraP2 26.3.1", "known_error": "In our tests on 28 metals, its plasma frequencies missed the measured ones by 13% in the median and were mostly too high, most of all in the magnets Fe and FeSn, at 1.7 and 2.6 times the measured."}, "notes": ["BoltzTraP2 interpolated the bands from 214 irreducible k-points. The sums over the Fermi surface are at 300 K, without spin–orbit coupling. The plasma frequency is Drude's, unscreened. All electrons are taken to have one mean free path λ, which isn't calculated. Correlations that make electrons heavier are left out."], "values": {"plasma_frequency_eV": 4.5, "rms_fermi_velocity_1e5_m_per_s": 5.49, "resistivity_times_mean_free_path_1e-16_ohm_m2": 14.4, "lowest_plasma_frequency_eV": 3.64, "highest_plasma_frequency_eV": 4.87, "resistivity_times_mean_free_path_along_best_axis_1e-16_ohm_m2": 12.6, "resistivity_times_mean_free_path_along_worst_axis_1e-16_ohm_m2": 19.9}, "structure": {"cell": {"a": 4.189, "c": 7.712}, "sites": [["Ba", "1a", 0, 0, 0], ["Mg", "1b", 0, 0, 0.5], ["Cu", "2d", "1/3", "2/3", 0.3487], ["Si", "2d", "1/3", "2/3", 0.6919]], "relaxed_in": "r²SCAN", "starting_structure": "a calculated one from the Alexandria database"}, "ground_state": {"method": "r²SCAN", "program": "dft", "energy_above_hull_meV_per_atom": 77, "magnetic_order": "none"}, "notes_on_the_results": {"notes": ["The plasma frequency is 4.87 eV in the ab plane and 3.64 along c, with a root mean square of 4.50. On their own k-mesh, these sums have 0.50 states per eV and atom at the Fermi level.", "The resistivity times λ is 12.6 × 10⁻¹⁶ Ω m² in the ab plane and 19.9 along c, with a harmonic mean of 14.4."]}, "run_times": {"this_property": ["r²SCAN single point with band energies, 2 runs (6 atoms, 450 k-points): 13 s (bands at 84 k-points) and 19 s (bands at 214 k-points) on 4 vCPUs (AMD EPYC).", "r²SCAN single point with band energies (6 atoms, 450 k-points, bands at 320 k-points): 10 s on 16 vCPUs (AMD EPYC).", "BoltzTraP2, band interpolation and Boltzmann transport, 2 runs (6 atoms, 5 bands): 7 s (84 irreducible k-points) and 9 s (214 irreducible k-points) on 4 vCPUs (Intel Xeon).", "Together these used 5.9 vCPU-minutes."]}}